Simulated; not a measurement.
{"formula": "Ba2CuZnCr2F14", "space_group": "C2/c", "property": "magnetic ground state among collinear orders", "method": {"name": "r²SCAN+U (U = 1 eV on Cr)", "program": "dft", "known_error": "On oxides and halides with a U in our tests, it told rightly whether a magnet has a net moment or is an antiferromagnet in 158 of 184, missed measured ordered moments by 0.3 μB on average, and gave an order to 10 of 11 that really have none. Its competing phases and elements may have used any of our builds. Put on one zero, their energies agreed within 0.13 meV per atom in nine of ten, but about one magnetic run in fifty ended in another state."}, "notes": ["The moments are spins alone, and a site's is that within a sphere whose radius is about 0.4 of its atom's shortest bond.", "A label such as F2 counts that element's sites, in the structure's order."], "caution": "Some of these results are doubtful; see the notes after them.", "values": {"magnetic_order": "ferrimagnetic", "kind_of_order_is_decided_in_this_method": false, "net_moment_μB_per_formula_unit": 5.0, "magnetisation_T": 0.22, "site_moments_μB": {"Cu": -0.77, "Cr": 2.39, "F2": -0.06, "F3": -0.03}, "list_of_orders": [{"order": "the ground state's order (spins opposed in all of the Cr–Cu pairs at 3.56 Å, none of the Cr–Cr pairs at 4.81 Å and all of the Cr–Cu pairs at 5.58 Å)", "energy_meV_per_magnetic_atom": -8.2}, {"order": "spins opposed in all of the Cr–Cu pairs at 3.56 Å, none of the Cr–Cr pairs at 4.81 Å and none of the Cr–Cu pairs at 5.58 Å", "energy_meV_per_magnetic_atom": -8.2}, {"order": "spins opposed in all of the Cr–Cu pairs at 3.56 Å, all of the Cr–Cr pairs at 4.81 Å and all of the Cr–Cu pairs at 5.58 Å", "energy_meV_per_magnetic_atom": -8.1}, {"order": "parallel spins", "energy_meV_per_magnetic_atom": 0}]}, "structure": {"cell": {"a": 13.957, "b": 5.17, "c": 14.405, "beta": 91.25}, "sites": [["Ba", "8f", 0.1861, 0.4322, 0.1203], ["Cu", "4a", 0, 0, 0], ["Zn", "4e", 0, 0.9443, 0.25], ["Cr", "8f", 0.1186, 0.4886, 0.3734], ["F", "8f", 0.0051, 0.3892, 0.6628], ["F", "8f", 0.0515, 0.0642, 0.1216], ["F", "8f", 0.0765, 0.3088, 0.4828], ["F", "8f", 0.1105, 0.1953, 0.2909], ["F", "8f", 0.1357, 0.2159, 0.9524], ["F", "8f", 0.1692, 0.3069, 0.7761], ["F", "8f", 0.2461, 0.4054, 0.4099]], "relaxed_in": "r²SCAN+U (U = 1 eV on Cr)", "starting_structure": "a calculated one from the Materials Project"}, "ground_state": {"method": "r²SCAN+U", "program": "dft", "energy_above_hull_meV_per_atom": 17}, "notes_on_the_results": {"notes": ["By their coarse meshes of k-points, the list's energies can be several meV off.", "The magnetic order is undecided, since the lowest states are too close to rank with confidence. One of them has opposed spins and no net moment, and the values are for another. Spins are opposed in all of the Cr–Cu pairs at 3.55 Å and in all at 3.63 Å.", "This is the lowest state found from 20 collinear starts. The list's distances and energies, per Cu or Cr atom, are from rougher runs with fewer k-points, on the structure relaxed from parallel spins. With the two compared states relaxed and with the full k-points, this state lies 8.5 meV per Cu or Cr atom below parallel spins. The list leaves out further states, from −8.1 up.", "The crystal has moments on Cu, which has no U, and in our tests on such compounds the gap in r²SCAN+U was typically a third of HSE06's."]}}